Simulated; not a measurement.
{"formula": "Gd2W2O7", "space_group": "I4_1/a", "property": "orbital make-up of the electronic states", "method": {"name": "r²SCAN+U (U = 3 eV on W), with Löwdin's projections of the states", "program": "our DFT code", "known_error": "In our tests on eleven compounds of Cr to Ni, VASP's U, which acts on other orbitals than our DFT code's, gave the d states 1 to 9 points more of the valence edge, in one made the lowest empty state another band's, and moved the d states' centre up by up to 0.4 eV and the anion's p down by up to 0.6 in the five where those were compared, while another choice of orbitals often changes a share by 10 to 60% of itself."}, "notes": ["Our DFT code projects the states on free atoms' orbitals, made orthogonal by Löwdin's method, and our own script averages over energy, so counts and shares are approximate.", "A shell's centre is the mean energy of the middle 80% of its filled states, over all its element's atoms, and its marks are the means around their 10% and 90% points. Its count includes its share of the bonds, so a formally empty shell has one too.", "What a shell has below the lowest energy that is counted, as in the 2s bands of N, O and F, is left out, so its count can be short.", "r²SCAN puts Gd's filled 4f states about 3 eV too high, and its empty ones too low.", "Energies are from the valence-band top, and states are counted down to −12 eV. A shell may have gaps between its marks, so its centre is a mean and needn't be a level. Weight in a distant band can pull a mark far out, and the centre too.", "The U lowers the filled states of the shell that it acts on and raises the empty ones, so these figures depend on its size.", "The shares of the highest filled and the lowest empty state are means over any states that are degenerate with them. Those within 0.3 eV can differ, since a flatter band nearby can outweigh that state.", "The rest of the states lies in shells that aren't named, such as most elements' outer s, or in no orbital, as between the atoms. Most metals' empty p shells aren't projected on, so their neighbours' counts and shares take in part of that weight.", "The d shell of Gd is wide enough to take in part of the neighbours' states, so its weight in the filled states can be too high.", "These states are calculated without spin–orbit coupling, which would split Gd 4f and W 5d.", "The remaining notes are on the crystal's structure and ground state.", "The gap in r²SCAN+U may be too narrow, but a U on Mo or W can also open a gap in a crystal that is really a metal.", "The magnetic orders were compared without spin–orbit coupling, which is strong on W, and can change which is lowest.", "r²SCAN+U can choose the wrong magnetic order, or give one to a crystal that really has none.", "With a U, an order of the d orbitals can distort a crystal far more than it really does."], "caution": "The crystal's structure or ground state is in some doubt; see the notes after the results.", "structure": {"origin_choice": 2, "cell": {"a": 7.36, "c": 10.382}, "sites": [["Gd", "8c", 0, 0, 0], ["W", "8d", 0, 0, 0.5], ["O", "4a", 0, 0.25, 0.125], ["O", "8e", 0, 0.25, 0.4142], ["O", "16f", 0.209, 0.0348, 0.6332]], "relaxed_in": "r²SCAN+U (U = 3 eV on W)", "starting_structure": "a guess, made by putting other elements into another crystal's structure, and relaxing or resizing it with learned potentials"}, "values": {"filled_shells": {"Gd 5d": {"electrons_per_atom": 1.1, "centre_eV": -5.18, "lower_mark_eV": -6.8, "upper_mark_eV": -3.2}, "Gd 4f": {"electrons_per_atom": 7.1, "centre_eV": -4.78, "lower_mark_eV": -5.3, "upper_mark_eV": -4.2}, "W 5d": {"electrons_per_atom": 3.5, "centre_eV": -4.18, "lower_mark_eV": -7.3, "upper_mark_eV": -0.5}, "O 2p": {"electrons_per_atom": 4.9, "centre_eV": -4.77, "lower_mark_eV": -6.9, "upper_mark_eV": -3.0}}, "shares_within_0.3_eV_of_the_valence_band_top_percent": {"W 5d": 60, "O 2p": 35, "Gd 5d": 2, "the rest": 3}, "shares_within_0.3_eV_of_the_conduction_band_bottom_percent": {"W 5d": 81, "O 2p": 15, "Gd 5d": 2, "the rest": 2}, "shares_of_the_highest_filled_state_percent": {"W 5d": 57, "O 2p": 38, "Gd 5d": 2, "the rest": 3}, "shares_of_the_lowest_empty_state_percent": {"W 5d": 85, "O 2p": 12, "Gd 5d": 2, "the rest": 1}, "other_spins_edge_below_the_valence_band_top_eV": 2.8, "other_spins_edge_above_the_conduction_band_bottom_eV": 0.97, "top_and_bottom_have_opposite_spins": false}, "ground_state": {"method": "r²SCAN+U", "program": "our DFT code", "energy_above_hull_meV_per_atom": 39, "magnetic_order": "ferromagnetic", "kind_of_order_is_decided_in_this_method": false}, "notes_on_the_results": {"notes": ["The remaining notes are on the crystal's structure and ground state.", "The crystal's relaxation began in space group Fd-3m with 22 atoms in the primitive cell, and didn't keep that symmetry.", "The lowest calculated mixture of competing phases rests on the fitted energy of W, with which that metal's compounds are usually off by 0.1 eV for each of its atoms, and seldom by over 0.3. Alloys and other metal-rich compounds of W are left out in r²SCAN+U, and one of them might lower the mixture.", "The magnetic order is undecided, since the lowest states are too close to rank with confidence.", "The electrons with a U may settle in several states, and this is the lowest that a search found in this cell."]}, "run_times": {"this_property": ["Our DFT code, r²SCAN+U single point with density of states (22 atoms, 5×5×5 k-mesh, 11×11×11 k-mesh for the density of states, spin-polarised): 1.9 min on 16 vCPUs (AMD EPYC)."]}}